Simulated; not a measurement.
{"formula": "Ti4IrAg", "space_group": "P4/mmm", "property": "Bader charges", "method": {"name": "r²SCAN, with Bader's analysis of the density", "program": "our DFT code", "known_error": "In our tests on over 100 crystals, our DFT code's and VASP's mean charges of an element differed by 0.01 e in the median, and by about 0.3 e at most, in perchlorates, where our DFT code's match a calculation with all the electrons."}, "notes": ["Sites are numbered by element in the order of the structure's list, and are given only where an element's atoms differ by 0.05 e or more.", "A Bader charge is not an oxidation state: in a salt it's usually smaller, and in an alloy it also counts how the atoms share the space.", "Our own script averages the atoms' charges, and gives any maximum of the density on a bond between two like atoms of a non-metal or metalloid to those atoms.", "Electrons between the atoms, as in an electride, count as an atom's unless the density has a maximum there.", "The values leave out spin–orbit coupling."], "values": {"mean_charges_e": {"Ti": 0.71, "Ir": -1.81, "Ag": -1.04}, "charges_of_unlike_sites_e": {"Ti1": 0.4, "Ti2": 1.03}, "mean_basin_volumes_Å3": {"Ti": 13.3, "Ir": 22.3, "Ag": 22.3}}, "structure": {"cell": {"a": 3.016, "c": 10.746}, "sites": [["Ti", "2g", 0, 0, 0.3178], ["Ti", "2h", 0.5, 0.5, 0.1507], ["Ir", "1a", 0, 0, 0], ["Ag", "1d", 0.5, 0.5, 0.5]], "relaxed_in": "r²SCAN", "starting_structure": "a calculated one from the Open Quantum Materials Database"}, "ground_state": {"method": "r²SCAN", "program": "our DFT code", "energy_above_hull_meV_per_atom": 30, "magnetic_order": "none"}, "run_times": {"this_property": ["Our DFT code, r²SCAN single point with Bader charges (6 atoms, 864 k-points): 18 s on 4 vCPUs (AMD EPYC)."]}}